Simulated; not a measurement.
{"formula": "Co2GeO4", "space_group": "R-3m", "property": "band gap and magnetic moments under pressure", "method": {"name": "r²SCAN+U (U = 2.3 eV on Co), from cells of slightly less and more volume with the shape and atoms relaxed, at 0 K", "program": "dft", "known_error": "In our tests of r²SCAN on nine mostly stiff crystals without moments, the gap's dE/d ln V was on average 1.0 eV from the measured one and its dE/dP 7 meV per GPa, though a soft crystal's error per GPa can be many times that, and those tests say nothing of a magnet's slopes."}, "notes": ["The remaining notes are on the crystal's structure and ground state.", "In our tests on oxides, the gap in r²SCAN with a U missed measured ones by 0.5 eV on average, and was about as often too wide as too narrow.", "r²SCAN+U can choose the wrong magnetic order, or give one to a crystal that really has none.", "With a U, an order of the d orbitals can distort a crystal far more than it really does."], "structure": {"cell": {"a": 5.897, "c": 14.423}, "sites": [["Co", "3a", 0, 0, 0], ["Co", "9d", 0.5, 0, 0.5], ["Ge", "6c", 0, 0, 0.3756], ["O", "6c", 0, 0, 0.2525], ["O", "18h", 0.1645, 0.8355, 0.5833]], "relaxed_in": "r²SCAN+U (U = 2.3 eV on Co)", "starting_structure": "a calculated one from the Materials Project"}, "values": {"gap_slope_with_pressure_meV_per_GPa": 15.9, "gap_slope_with_log_volume_eV": -3.11, "least_direct_gap_slope_with_log_volume_eV": -3.11, "log_moment_slope_with_log_volume": 0.04, "hydrostatic_bulk_modulus_GPa": 196}, "measured": ["Measured on Co2GeO4 (Fd-3m): bulk modulus 192 GPa."], "ground_state": {"method": "r²SCAN+U", "program": "dft", "energy_above_hull_meV_per_atom": 0, "band_gap_eV": 2.32, "magnetic_order": "antiferromagnetic"}, "notes_on_the_results": {"notes": ["With 2% less and more volume (steps of 0.02 in ln V), and the shape and atoms relaxed, in the same magnetic order, the pressure changes by +4.09 and −3.74 GPa, which is a bulk modulus of 196 GPa. Each 1% of volume changes a by 0.34% and c by 0.32%.", "The r²SCAN+U gap changes by +62 meV when squeezed and by −62 meV when stretched, so dE/d ln V is −3.11 eV and dE/dP is 15.9 meV per GPa.", "The gap stays direct, so the least direct gap has nearly the same slope.", "The integral of the spin density's size, which is 0.85 μB per atom, changes by −0.08% when squeezed and by +0.07% when stretched, so d ln m/d ln V is 0.04.", "The remaining notes are on the crystal's structure and ground state.", "The crystal's structure is within 0.1 Å of space group Fd-3m.", "The crystal's relaxation began in space group Fd-3m with 14 atoms in the primitive cell, and didn't keep that symmetry."]}, "run_times": {"this_property": ["r²SCAN+U relaxation in a fixed cell, 7 runs (28 atoms, 160 k-points, spin-polarised): from 39 s (1 step) to 6.0 min (4 steps) on 16 vCPUs (AMD EPYC), summing to 15 min.", "r²SCAN+U single point with band energies, 3 runs (28 atoms, 160 k-points, bands at 40 k-points, spin-polarised): 46 to 88 s each on 16 vCPUs (AMD EPYC), summing to 3.4 min.", "Together these used 4.8 vCPU-hours."]}}